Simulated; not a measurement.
{"formula": "ScHf4C3N2", "space_group": "R-3m", "property": "relaxed structure and formation energy", "method": {"name": "r²SCAN", "program": "dft", "known_error": "On compounds other than oxides and halides in our tests, it missed measured formation enthalpies by 0.06 eV per atom and volumes by 1.6% on average. Its competing phases and elements may have used any of our builds. Put on one zero, their energies agreed within 0.13 meV per atom in nine of ten, but about one magnetic run in fifty ended in another state."}, "notes": ["A learned potential took the relaxation's first steps, and DFT finished it. No distortion of lower symmetry was looked for, except any that an order of spins or orbitals brings, so the crystal may be unstable against one.", "The values with spin–orbit coupling rest on a further run, with no atom moved. All the others leave it out.", "The hull is built from a list of measured and predicted phases of these elements, in the same method. Most of those were relaxed by a learned potential and then loosely by DFT, which in a few left the potential's cell as it was.", "In our tests the cohesive energies of 22 transition metals missed by 0.4 eV per atom on average, and a compound carries its elements' errors in proportion.", "The states at the Fermi level are averaged over about 0.1 eV.", "A label such as Hf1 counts that element's sites, in the structure's order.", "Our list of phases has no other structure of this formula, so none was compared."], "structure": {"cell": {"a": 3.251, "c": 39.697}, "sites": [["Sc", "3a", 0, 0, 0], ["Hf", "6c", 0, 0, 0.2], ["Hf", "6c", 0, 0, 0.3999], ["C", "3b", 0, 0, 0.5], ["C", "6c", 0, 0, 0.0982], ["N", "6c", 0, 0, 0.3009]], "relaxed_in": "r²SCAN", "before_relaxation": {"source": "a calculated one, made by putting other elements into a structure from the Materials Project or the Crystallography Open Database and relaxing it with the learned potential PET-OMat", "space_group": "R-3m", "cell": {"a": 3.255, "c": 39.821}, "sites": [["Sc", "3a", 0, 0, 0], ["Hf", "6c", 0, 0, 0.2], ["Hf", "6c", 0, 0, 0.3998], ["C", "3b", 0, 0, 0.5], ["C", "6c", 0, 0, 0.0985], ["N", "6c", 0, 0, 0.3005]]}}, "values": {"formation_energy_eV_per_atom": -1.52, "energy_above_hull_meV_per_atom": 4, "cohesive_energy_eV_per_atom": 7.71, "band_gap_eV": 0.0, "states_at_fermi_level_per_eV_per_atom": 0.14, "unenhanced_sommerfeld_coefficient_mJ_per_K2_per_mol_of_atoms": 0.33, "density_g_per_cm3": 11.28, "volume_Å3_per_atom": 12.11, "magnetic_order": "none", "formation_energy_with_spin_orbit_eV_per_atom": -1.52, "band_gap_with_spin_orbit_eV": 0.0, "states_at_fermi_level_with_spin_orbit_per_eV_per_atom": 0.14, "dimensions_of_bonding": 3, "is_polar": false, "nearest_neighbours_Å": {"Hf–C": 2.26, "Sc–N": 2.28}, "neighbours": {"Sc": "6 N at 2.28 Å, 6 Hf at 3.24 Å and 6 Sc at 3.25 Å [ScN₆ octahedron]", "Hf1": "6 C (3 at 2.30 and 3 at 2.34 Å) and 12 Hf (3 at 3.24 and 9 at 3.25 Å) [HfC₆ octahedron]", "Hf2": "3 C at 2.26 Å, 3 N at 2.32 Å, 3 Sc at 3.24 Å and 9 Hf at 3.25 Å [HfC₃N₃ octahedron]", "C1": "6 Hf at 2.30 Å", "C2": "6 Hf (3 at 2.26 and 3 at 2.34 Å)", "N": "3 Sc at 2.28 Å and 3 Hf at 2.32 Å"}, "lowest_mixture_of_other_formulas": [{"formula": "Hf5C4N", "space_group": "Immm", "share_of_atoms": 0.75, "formation_energy_eV_per_atom": -1.302, "structure_is_from": "Alexandria"}, {"formula": "Sc5HfN6", "space_group": "C2/m", "share_of_atoms": 0.15, "formation_energy_eV_per_atom": -2.196, "structure_is_from": "Alexandria"}, {"formula": "Sc3HfN4", "space_group": "Cmmm", "share_of_atoms": 0.1, "formation_energy_eV_per_atom": -2.183, "structure_is_from": "Alexandria"}], "energy_above_that_mixture_meV_per_atom": 4}, "notes_on_the_results": {"notes": ["Through its 6 N, Sc shares edges with 6 Sc and 6 Hf, and corners with 6 Hf. Through its 6 C, Hf1 shares edges with 12 Hf, and corners with 6 Hf (Hf–C–Hf 177 to 180°). Through its 3 C and 3 N, Hf2 shares edges with 3 Sc and 9 Hf, and corners with 3 Sc and 3 Hf (Hf–C–Hf 177°).", "The formation energy is relative to hcp Sc (ferromagnetic in r²SCAN, unlike the real metal; the moments lower that metal by about 40 meV per Sc atom), hcp Hf, graphite and N₂ molecules.", "No lower state came from starting with parallel spins."]}, "run_times": {"relaxation_and_ground_state": ["The learned potential PET-MAD, first guess at the structure, which DFT may not use (10 atoms): 16 s on 4 vCPUs (AMD EPYC).", "r²SCAN single point, 5 runs (10 atoms): from 7 s (289 k-points, light settings) to 12 s (675 k-points) on 4 vCPUs (AMD EPYC), summing to 54 s.", "r²SCAN relaxation, 2 runs (10 atoms): 8 s (361 k-points, 5 steps) and 10 s (675 k-points, 4 steps) on 16 vCPUs (AMD EPYC).", "r²SCAN single point with band energies (10 atoms, 361 k-points, bands at 165 k-points): 8 s on 16 vCPUs (AMD EPYC).", "r²SCAN single point with density of states (10 atoms, 196 k-points, 1,568-point k-mesh for the density of states): 9 s on 16 vCPUs (AMD EPYC).", "r²SCAN+SOC single point with density of states (10 atoms, 196 k-points, 1,568-point k-mesh for the density of states): 20 s on 16 vCPUs (AMD EPYC).", "Together these used 19 vCPU-minutes."]}}